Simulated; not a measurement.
{"formula": "Sn2S3", "space_group": "Pnma", "property": "relaxed structure and ground state", "method": {"name": "r²SCAN+rVV10", "program": "dft", "spin_orbit_shift_from": {"band gap": "r²SCAN+rVV10+SOC", "formation energy": "r²SCAN+rVV10+SOC"}, "in_general": "The crystal is relaxed with density functional theory in a plane-wave PAW code, using r²SCAN+rVV10, with spin. That is r²SCAN, a meta-GGA functional, with the nonlocal rVV10 term for dispersion forces. DFT starts from a learned potential's guess (PET-MAD or PET-OMat) where that lies near the starting structure, and from the starting structure too where the guess goes far. A few collinear magnetic orders are tried wherever a moment survives, and the relaxation keeps the starting symmetry unless such an order lowers it. All this is at 0 K, for perfectly ordered crystals, without zero-point energy, spin–orbit coupling or a Hubbard U."}, "values": {"volume_Å3_per_atom": 23.75, "density_g_per_cm3": 4.67, "formation_energy_eV_per_atom": -0.523, "cohesive_energy_eV_per_atom": 3.76, "band_gap_eV": 0.82, "least_direct_gap_eV": 0.91, "formation_energy_with_spin_orbit_eV_per_atom": -0.515, "band_gap_with_spin_orbit_eV": 0.82, "magnetic_order": "none"}, "structure": {"cell": {"a": 8.974, "b": 3.758, "c": 14.084}, "sites": [["Sn", "4c", 0.0213, 0.25, 0.1682], ["Sn", "4c", 0.163, 0.25, 0.5517], ["S", "4c", 0.0199, 0.25, 0.3935], ["S", "4c", 0.1633, 0.25, 0.996], ["S", "4c", 0.2844, 0.25, 0.7122]], "relaxed_in": "r²SCAN+rVV10", "starting_structure": "a measured one from the Crystallography Open Database", "before_relaxation": {"space_group": "Pnma", "cell": {"a": 8.878, "b": 3.751, "c": 14.02}, "sites": [["Sn", "4c", 0.0149, 0.25, 0.1694], ["Sn", "4c", 0.1649, 0.25, 0.552], ["S", "4c", 0.0195, 0.25, 0.3936], ["S", "4c", 0.1612, 0.25, 0.9952], ["S", "4c", 0.2863, 0.25, 0.7125]]}}, "measured": ["Measured at an unlisted temperature: a = 8.878 Å, b = 3.751 Å and c = 14.020 Å (Kniep et al., Acta Crystallographica B, 1982; COD 9011236). The relaxed volume is 1.7% larger. In the measured cell, the relaxed fractional coordinates put every atom within 0.06 Å of its measured place."], "notes_on_the_results": {"notes": ["Relaxed Sn₂S₃: space group Pnma, 20 atoms in the primitive cell, 23.75 Å³ per atom, 4.67 g/cm³", "Neighbours: Sn1 has 4 S (2 at 2.64, 1 at 2.74 and 1 at 3.17 Å) [SnS₄, all to one side, with angles of 77, 84, 91 and 152°; 2 more S at 3.41 Å]. Sn2 has 6 S at 2.51 to 2.61 Å [SnS₆ octahedron, angles 87 to 94°]. S1 has 4 Sn (1 at 2.57, 2 at 2.61 and 1 at 3.17 Å). S2 has 3 Sn (2 at 2.56 and 1 at 2.74 Å). S3 has 3 Sn (1 at 2.51 and 2 at 2.64 Å). The shortest Sn–Sn distance is 3.76 Å.", "The strongest bonds, judged by their lengths, form chains, and the shortest contact between those is Sn–S at 3.17 Å.", "Formation energy: −0.523 eV per atom, from grey Sn (space group Fd-3m) and orthorhombic S₈ (space group Fddd).", "Magnetism: no moments survive from a start with parallel spins.", "Band gap (r²SCAN+rVV10): 0.82 eV, indirect, from a point near k = (0.12, 0, 0.12) to the zone-boundary point k = (0, 0.5, 0.5). The least direct gap is 0.91 eV, at a point near k = (0.08, 0, 0.37). Here k is in the reciprocal axes of the conventional cell.", "Band gap in r²SCAN+rVV10, with spin–orbit coupling: 0.82 eV, against 0.82 eV without it. With it the least direct gap is 0.91 eV.", "In r²SCAN+rVV10 the coupling raises the formation energy by 0.008 eV per atom, to −0.515."]}, "run_times": {"this_calculation": ["r²SCAN+rVV10 single point, 2 runs (20 atoms): 16 s (36 k-points) and 17 s (20 k-points, spin-polarised) on 4 vCPUs (AMD EPYC).", "r²SCAN+rVV10 relaxation, 3 runs (20 atoms): from 11 s (84 k-points, 2 steps) to 17 s (20 k-points, 9 steps) on 16 vCPUs (AMD EPYC), summing to 41 s.", "r²SCAN+rVV10 single point with band energies, 4 runs (20 atoms, 48 k-points): from 9 s (bands at 27 k-points) to 16 s (bands at 75 k-points) on 16 vCPUs (AMD EPYC), summing to 44 s.", "r²SCAN+rVV10+SOC single point with band energies (20 atoms, 36 k-points, bands at 14 k-points): 20 s on 16 vCPUs (AMD EPYC).", "Together these used 30 vCPU-minutes."]}}